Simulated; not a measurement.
{"formula": "Pd5Au6Zn", "space_group": "Cmmm", "property": "plasma frequency and Fermi velocity", "method": {"name": "r²SCAN", "program": "The DFT code and BoltzTraP2 26.3.1", "known_error": "In our tests on 28 metals, its plasma frequencies missed the measured ones by 13% in the median and were mostly too high, most of all in the magnets Fe and FeSn, at 1.7 and 2.6 times the measured."}, "notes": ["BoltzTraP2 interpolated the bands from 1224 irreducible k-points. The sums over the Fermi surface are at 300 K, without spin–orbit coupling. The plasma frequency is Drude's, unscreened. All electrons are taken to have one mean free path λ, which isn't calculated. Correlations that make electrons heavier are left out."], "structure": {"cell": {"a": 4.027, "b": 11.992, "c": 7.975}, "sites": [["Pd", "2a", 0, 0, 0], ["Pd", "4i", 0, 0.3328, 0], ["Pd", "4j", 0, 0.3397, 0.5], ["Au", "4l", 0, 0.5, 0.2484], ["Au", "8n", 0, 0.1666, 0.2526], ["Zn", "2d", 0, 0, 0.5]], "relaxed_in": "r²SCAN", "starting_structure": "a calculated one from the Alexandria database"}, "values": {"plasma_frequency_eV": 5.71, "rms_fermi_velocity_1e5_m_per_s": 7.02, "resistivity_times_mean_free_path_1e-16_ohm_m2": 11.8, "lowest_plasma_frequency_eV": 4.97, "highest_plasma_frequency_eV": 6.1, "resistivity_times_mean_free_path_along_best_axis_1e-16_ohm_m2": 10.6, "resistivity_times_mean_free_path_along_worst_axis_1e-16_ohm_m2": 15.2}, "ground_state": {"method": "r²SCAN", "program": "dft", "energy_above_hull_meV_per_atom": 29, "magnetic_order": "none"}, "notes_on_the_results": {"notes": ["The plasma frequency is 6.10 eV along a, 5.99 along b and 4.97 along c, with a root mean square of 5.71. On their own k-mesh, these sums have 0.41 states per eV and atom at the Fermi level.", "The resistivity times λ is 10.6 × 10⁻¹⁶ Ω m² along b, 10.6 along a and 15.2 along c, with a harmonic mean of 11.8."]}, "run_times": {"this_property": ["r²SCAN single point with band energies, 8 runs (12 atoms, 240 k-points): from 9 s (bands at 81 k-points) to 60 s (bands at 612 k-points) on 16 vCPUs, summing to 5.3 min.", "BoltzTraP2, band interpolation and Boltzmann transport, 4 runs (12 atoms, 8 bands): from 13 s (81 irreducible k-points) to 21 s (1,224 irreducible k-points) on 4 vCPUs (Intel Xeon), summing to 63 s.", "Together these used 90 vCPU-minutes."]}}